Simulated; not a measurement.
{"material": "Nb₄N₅ on diamond(111)", "family": "contacts to diamond", "design": {"semiconductor": "diamond", "face": "(111)", "contact": "Nb4N5", "termination": null}, "name": "Nb₄N₅ on diamond(111)", "semiconductor": "diamond", "semiconductor_face": "(111)", "contact": "Nb4N5", "contact_structure": "relaxed from COD 1539323", "contact_space_group": "I4/m", "spin": "none, so any magnetic order is left out", "terminating_element": null, "segregated_element": null, "method": "Periodic cells of alternating semiconductor and contact, each with two interfaces and its own orientation of the contact, which takes the strain. The learned potential PET-MAD chose each cell's endings and arrangement. Our DFT code then relaxed all but the semiconductor's middle in r²SCAN (PAW, 480 eV). A barrier joins r²SCAN's Fermi level to the bulk's HSE06 band edges through the electrostatic potential in that middle, with spin–orbit coupling in the valence edge. It and the interface energy are means of the cell's two interfaces. The interface energy is against the bulk semiconductor and the strained contact, whose strain energy is the learned potential's, at the chemical potentials given, which are in the middle of any range that is left free, and against the pure element for any added atoms. That with no reservoir has each cell at the potentials that favour it least, of those that the two crystals allow. A relaxation has settled once its forces are under 0.12 eV/Å and the next step promises under 0.03 eV, or once they are under 0.35 eV/Å and two steps have gained under 0.03 eV.", "check_against_measurements": {"summary": "This method failed its comparison with measurements on such contacts. Against published hole barriers of 38 contacts on bare or terminated diamond, it was 0.62 eV off (root mean square), and 0.31 eV too high on average. The difference between two contacts or terminations was 0.66 eV off, which ties with the 0.67 eV of predicting none. Compounds and interface energies are unchecked. That comparison came before terminated faces were made to keep their order, and a rerun of most of those cases was no better. The calculated gap is 5.30 eV, against a measured 5.47 (as quoted by Baumann and Nemanich, Journal of Applied Physics 83, 2072, 1998). So these values are this method's, and aren't known to be a real contact's.", "properties": {}}, "notes": ["every interface is clean and at 0 K; the search lets the outer 3 to 4 Å of each crystal mix, which for a reactive metal can take up most or all of the contact, as that may be only 11 Å thick", "the search is short and can miss the lowest arrangement, and the barriers have no image lowering or band bending", "the k-mesh is shifted to leave out the zone's centre, so states at a band's very edge aren't sampled; a negative barrier means that the Fermi level lies in the band, and its size is rough", "VASP supplied the band edges' small steps from the k-mesh to the true extrema, and the spin–orbit shift"], "electron_barrier_eV": 4.14, "hole_barrier_eV": 1.16, "hse06_band_gap_eV": 5.3, "interface_energy_J_per_m2": 4.24, "interface_energy_with_no_reservoir_J_per_m2": 4.64, "values_are": "means over the cells", "cells_without_a_result": 0, "barrier_standard_error_eV": 0.09, "barrier_standard_error_is": "from the difference between a cell's two interfaces", "chemical_potentials_against_the_elements_eV": {"C": 0.0, "Nb": -1.39, "N": -1.11}, "cells": [{"contact_face": "(130)", "contact_strains_percent": [4.1, 1.9], "area_angstrom2": 49.4, "formula": "C181N35Nb29", "electron_barrier_eV": 4.1, "hole_barrier_eV": 1.2, "interface_energy_J_per_m2": 4.07, "rough_electron_barriers_at_the_semiconductors_upper_and_lower_faces_from_the_field_in_its_middle_eV": [4.16, 4.03], "k_mesh": [6, 2, 1], "largest_force_eV_per_angstrom": 0.333, "relaxation_settled": true, "thickest_mixed_layer_angstrom": 0.1, "contact_atoms": 64, "contact_atoms_over_3.6_angstrom_from_the_semiconductors": 41, "structure_from_the_learned_potential": {"lattice_angstrom": [[0.0, 4.361, 0.0], [-11.33, -2.18, 0.0], [5.701, 1.797, 36.323]], "species": ["N", "N", "N", "Nb", "Nb", "Nb", "Nb", "N", "N", "N", "N", "N", "Nb", "N", "Nb", "Nb", "Nb", "C", "N", "C", "C", "C", "C", "C", "C", "C", "C", "C", "C", "C", "C", "C", "C", "C", "C", "C", "C", "C", "C", "C", "C", "C", "C", "C", "C", "C", "C", "C", "C", "C", "C", "C", "C", "C", "C", "C", "C", "C", "C", "C", "C", "C", "C", "C", "C", "C", "C", "C", "C", "C", "C", "C", "C", "C", "C", "C", "C", "C", "C", "C", "C", "C", "C", "C", "C", "C", "C", "C", "C", "C", "C", "C", "C", "C", "C", "C", "C", "C", "C", "C", "C", "C", "C", "C", "C", "C", "C", "C", "C", "C", "C", "C", "C", "C", "C", "C", "C", "C", "C", "C", "C", "C", "C", "C", "C", "C", "C", "C", "C", "C", "C", "C", "C", "C", "C", "C", "C", "C", "C", "C", "C", "C", "C", "C", "C", "C", "C", "C", "C", "C", "C", "C", "C", "C", "C", "C", "C", "C", "C", "C", "C", "C", "C", "C", "C", "C", "C", "C", "C", "C", "C", "C", "C", "C", "C", "C", "C", "C", "C", "C", "C", "C", "C", "C", "C", "C", "C", "C", "C", "C", "C", "C", "C", "C", "C", "C", "C", "C", "C", "N", "Nb", "Nb", "Nb", "Nb", "Nb", "N", "N", "N", "N", "N", "N", "Nb", "Nb", "N", "N", "Nb", "Nb", "N", "Nb", "Nb", "N", "N", "N", "N", "N", "Nb", "Nb", "Nb", "Nb", "N", "N", "N", "N", "N", "Nb", "Nb", "Nb", "Nb", "N", "N", "N", "N", "N", "Nb", "Nb"], "cartesian_positions_angstrom": [[-4.387, 3.586, -12.894], [-11.203, 1.257, -12.801], [-6.561, 1.279, -12.747], [-10.982, -0.929, -12.862], [-2.186, 3.507, -12.807], [-4.292, 1.392, -12.776], [-6.8, -0.919, -12.755], [-8.927, -0.957, -12.678], [-2.163, 1.35, -12.54], [-11.222, -0.898, -10.805], [-6.181, -0.889, -10.771], [-4.463, 1.879, -10.761], [-11.262, 1.239, -10.701], [-1.928, 3.548, -10.746], [-6.81, 1.285, -10.606], [-9.025, -1.18, -10.482], [-2.318, 1.435, -10.26], [-5.203, 2.797, -10.063], [-8.868, 0.898, -9.955], [-5.05, 2.915, -8.536], [-6.289, 0.74, -8.492], [-11.325, 0.744, -8.461], [-7.581, -1.451, -8.498], [-3.718, 0.731, -8.466], [-8.834, 0.778, -8.46], [-10.071, -1.444, -8.436], [-1.283, 0.729, -8.422], [-2.507, 2.846, -8.42], [-3.758, 3.628, -8.052], [-6.314, -0.715, -8.035], [-5.013, 1.448, -8.023], [-11.335, -0.719, -8.008], [-1.264, 3.624, -7.984], [-7.553, 1.473, -7.964], [-8.819, -0.717, -7.978], [-10.08, 1.475, -7.928], [-2.513, 1.44, -7.899], [-6.299, -0.723, -6.447], [-5.032, 1.459, -6.447], [-3.78, 3.627, -6.433], [-11.328, -0.723, -6.412], [-1.262, 3.633, -6.4], [-7.56, 1.464, -6.414], [-8.814, -0.713, -6.405], [-10.073, 1.466, -6.388], [-2.51, 1.448, -6.37], [-5.039, 0.002, -5.936], [-6.293, 2.186, -5.928], [-7.552, 0.007, -5.92], [-0.006, 0.006, -5.906], [-2.521, -0.009, -5.898], [-10.074, 0.009, -5.904], [-8.811, 2.194, -5.901], [-3.782, 2.176, -5.905], [-1.252, 2.183, -5.891], [-5.042, 0.0, -4.377], [-6.297, 2.178, -4.377], [-7.552, 0.003, -4.377], [-10.073, 0.001, -4.37], [-11.33, -2.178, -4.364], [-2.524, -0.01, -4.361], [-8.812, 2.188, -4.367], [-1.255, 2.179, -4.358], [-3.785, 2.174, -4.366], [-5.039, 2.904, -3.861], [-2.524, 2.899, -3.856], [-3.781, 0.722, -3.855], [0.001, 2.906, -3.853], [-1.263, 0.725, -3.853], [-8.814, 0.729, -3.86], [-10.07, -1.448, -3.851], [-6.299, 0.726, -3.858], [-7.553, -1.448, -3.857], [-5.036, 2.907, -2.313], [-2.518, 2.907, -2.313], [-3.777, 0.727, -2.313], [0.0, 2.907, -2.313], [-1.259, 0.727, -2.313], [-8.812, 0.727, -2.313], [-10.071, -1.454, -2.313], [-6.294, 0.727, -2.313], [-7.553, -1.454, -2.313], [-3.777, -0.727, -1.799], [-1.259, 3.634, -1.799], [-2.518, 1.454, -1.799], [-10.071, 1.454, -1.799], [0.0, 1.454, -1.799], [-7.553, 1.454, -1.799], [-8.812, -0.727, -1.799], [-5.036, 1.454, -1.799], [-6.294, -0.727, -1.799], [-3.777, -0.727, -0.257], [-1.259, 3.634, -0.257], [-2.518, 1.454, -0.257], [-10.071, 1.454, -0.257], [0.0, 1.454, -0.257], [-7.553, 1.454, -0.257], [-8.812, -0.727, -0.257], [-5.036, 1.454, -0.257], [-6.294, -0.727, -0.257], [-2.518, 0.0, 0.257], [0.0, 4.361, 0.257], [-1.259, 2.18, 0.257], [-8.812, 2.18, 0.257], [-10.071, 0.0, 0.257], [-6.294, 2.18, 0.257], [-7.553, 0.0, 0.257], [-3.777, 2.18, 0.257], [-5.036, 0.0, 0.257], [-2.518, 0.0, 1.799], [0.0, 4.361, 1.799], [-1.259, 2.18, 1.799], [-8.812, 2.18, 1.799], [-10.071, 0.0, 1.799], [-6.294, 2.18, 1.799], [-7.553, 0.0, 1.799], [-3.777, 2.18, 1.799], [-5.036, 0.0, 1.799], [-1.259, 0.727, 2.313], [-10.071, -1.454, 2.313], [0.0, 2.907, 2.313], [-7.553, -1.454, 2.313], [-8.812, 0.727, 2.313], [-5.036, 2.907, 2.313], [-6.294, 0.727, 2.313], [-2.518, 2.907, 2.313], [-3.777, 0.727, 2.313], [-1.267, 0.728, 3.857], [-10.071, -1.449, 3.858], [-0.005, 2.91, 3.854], [-7.548, -1.449, 3.858], [-8.814, 0.73, 3.855], [-5.032, 2.906, 3.854], [-6.296, 0.727, 3.853], [-2.524, 2.91, 3.856], [-3.778, 0.729, 3.851], [-5.037, 1.453, 4.364], [-2.524, 1.457, 4.368], [-6.287, -0.723, 4.371], [-7.552, 1.454, 4.366], [-0.006, 1.456, 4.369], [-8.809, -0.723, 4.37], [-3.78, -0.719, 4.366], [-10.075, 1.454, 4.371], [-1.264, 3.634, 4.369], [-5.037, 1.452, 5.9], [-2.519, 1.45, 5.907], [-6.297, -0.724, 5.91], [-3.778, -0.724, 5.897], [-7.556, 1.459, 5.905], [0.002, 1.457, 5.912], [-8.806, -0.729, 5.908], [-1.261, 3.632, 5.906], [-10.073, 1.45, 5.912], [-5.036, 0.004, 6.412], [-3.778, 2.188, 6.407], [-8.813, 2.18, 6.424], [-2.519, -0.005, 6.418], [-7.552, 0.006, 6.425], [-10.064, -0.005, 6.426], [-0.006, 4.36, 6.419], [-1.265, 2.179, 6.426], [-6.295, 2.18, 6.419], [-5.041, 0.011, 7.952], [-3.772, 2.196, 7.949], [-8.817, 2.163, 7.968], [-10.074, -0.008, 7.966], [-2.521, 0.01, 7.967], [-0.0, 4.356, 7.966], [-7.548, 0.003, 7.977], [-6.302, 2.194, 7.968], [-1.265, 2.172, 7.981], [-3.784, 0.743, 8.442], [-5.034, 2.922, 8.449], [-10.071, -1.469, 8.463], [-8.813, 0.711, 8.476], [-6.29, 0.744, 8.475], [-11.333, 0.719, 8.472], [-2.521, 2.923, 8.483], [-1.258, 0.718, 8.496], [-7.568, 2.91, 8.494], [-3.771, 0.762, 9.999], [-5.044, 2.942, 10.002], [-10.07, -1.487, 10.029], [-8.813, 0.693, 10.024], [-11.332, 0.7, 10.022], [-6.284, 0.735, 10.065], [-2.525, 2.916, 10.082], [-1.248, 0.716, 10.099], [-7.565, 2.898, 10.098], [-5.006, 1.51, 10.496], [-3.81, -0.669, 10.5], [-8.842, -0.75, 10.515], [-2.527, 1.452, 10.521], [-6.287, -0.723, 10.518], [-11.299, -0.746, 10.51], [-10.07, 1.386, 10.538], [-7.559, 1.429, 10.555], [-1.251, 3.616, 10.567], [-10.071, 1.213, 12.06], [-3.415, 0.808, 12.434], [-5.395, 2.986, 12.437], [-10.058, -1.001, 12.45], [-7.669, 0.96, 12.796], [-1.053, 3.146, 12.826], [-5.59, 0.815, 12.907], [-7.708, -1.263, 12.898], [-1.098, 0.923, 12.902], [-3.191, 2.994, 12.924], [-5.556, 3.064, 14.739], [-10.004, -1.194, 14.776], [-0.624, 0.963, 14.922], [-7.843, -1.226, 14.986], [-3.327, 0.882, 14.843], [-7.818, 0.952, 14.91], [-5.559, 0.901, 15.057], [-3.444, 3.07, 15.015], [-1.082, 3.129, 14.96], [-7.632, 0.931, 17.041], [-10.058, -1.224, 17.08], [-1.01, 0.942, 17.019], [-3.136, 3.096, 17.086], [-5.516, 0.904, 17.13], [-9.949, 0.95, 17.112], [-7.808, -1.244, 17.138], [-0.85, 3.118, 17.088], [-3.427, 0.91, 17.089], [-3.016, 3.102, 19.204], [-5.584, 0.924, 19.208], [-7.816, 0.942, 19.207], [-9.964, -1.232, 19.187], [-0.956, 3.109, 19.246], [-5.44, 3.103, 19.267], [-3.317, 0.919, 19.252], [-7.682, -1.238, 19.278], [-10.209, 0.946, 19.273], [-9.803, -1.204, 21.305], [-1.066, 3.11, 21.386], [-3.295, 3.087, 21.351], [-5.444, 0.914, 21.342], [-7.762, -1.235, 21.398], [-0.919, 0.924, 21.444], [-10.132, 0.97, 21.435], [-3.159, 0.904, 21.426], [-5.652, 3.1, 21.417]]}, "structure_relaxed_in_r2scan": {"lattice_angstrom": [[0.0, 4.361, 0.0], [-11.33, -2.18, 0.0], [5.737, 1.817, 36.391]], "species": ["N", "N", "N", "Nb", "Nb", "Nb", "Nb", "N", "N", "N", "N", "N", "Nb", "N", "Nb", "Nb", "Nb", "C", "N", "C", "C", "C", "C", "C", "C", "C", "C", "C", "C", "C", "C", "C", "C", "C", "C", "C", "C", "C", "C", "C", "C", "C", "C", "C", "C", "C", "C", "C", "C", "C", "C", "C", "C", "C", "C", "C", "C", "C", "C", "C", "C", "C", "C", "C", "C", "C", "C", "C", "C", "C", "C", "C", "C", "C", "C", "C", "C", "C", "C", "C", "C", "C", "C", "C", "C", "C", "C", "C", "C", "C", "C", "C", "C", "C", "C", "C", "C", "C", "C", "C", "C", "C", "C", "C", "C", "C", "C", "C", "C", "C", "C", "C", "C", "C", "C", "C", "C", "C", "C", "C", "C", "C", "C", "C", "C", "C", "C", "C", "C", "C", "C", "C", "C", "C", "C", "C", "C", "C", "C", "C", "C", "C", "C", "C", "C", "C", "C", "C", "C", "C", "C", "C", "C", "C", "C", "C", "C", "C", "C", "C", "C", "C", "C", "C", "C", "C", "C", "C", "C", "C", "C", "C", "C", "C", "C", "C", "C", "C", "C", "C", "C", "C", "C", "C", "C", "C", "C", "C", "C", "C", "C", "C", "C", "C", "C", "C", "C", "C", "C", "N", "Nb", "Nb", "Nb", "Nb", "Nb", "N", "N", "N", "N", "N", "N", "Nb", "Nb", "N", "N", "Nb", "Nb", "N", "Nb", "Nb", "N", "N", "N", "N", "N", "Nb", "Nb", "Nb", "Nb", "N", "N", "N", "N", "N", "Nb", "Nb", "Nb", "Nb", "N", "N", "N", "N", "N", "Nb", "Nb"], "cartesian_positions_angstrom": [[-4.414, 3.604, -12.927], [-11.281, 1.324, -12.752], [-6.596, 1.323, -12.769], [-10.941, -0.823, -12.874], [-2.237, 3.55, -12.786], [-4.315, 1.394, -12.801], [-6.848, -0.833, -12.714], [-8.917, -0.86, -12.655], [-2.182, 1.39, -12.597], [-11.291, -0.844, -10.853], [-6.115, -0.835, -10.779], [-4.446, 1.872, -10.774], [-11.271, 1.357, -10.643], [-1.993, 3.612, -10.749], [-6.8, 1.339, -10.584], [-9.098, -1.175, -10.515], [-2.285, 1.415, -10.298], [-5.169, 2.816, -10.082], [-8.853, 0.91, -9.982], [-5.043, 2.918, -8.554], [-6.3, 0.745, -8.496], [-11.33, 0.726, -8.472], [-7.577, -1.468, -8.516], [-3.722, 0.732, -8.441], [-8.833, 0.761, -8.463], [-10.078, -1.462, -8.458], [-1.276, 0.726, -8.41], [-2.512, 2.851, -8.397], [-3.756, 3.625, -8.064], [-6.312, -0.717, -8.052], [-5.017, 1.454, -8.029], [-11.334, -0.728, -8.009], [-1.271, 3.616, -8.003], [-7.564, 1.466, -7.964], [-8.821, -0.724, -7.988], [-10.083, 1.461, -7.949], [-2.514, 1.438, -7.902], [-6.298, -0.727, -6.462], [-5.03, 1.457, -6.443], [-3.782, 3.625, -6.434], [-11.327, -0.731, -6.419], [-1.262, 3.631, -6.406], [-7.56, 1.451, -6.423], [-8.817, -0.722, -6.421], [-10.071, 1.452, -6.406], [-2.512, 1.45, -6.354], [-5.038, -0.001, -5.938], [-6.298, 2.184, -5.932], [-7.554, -0.004, -5.922], [-0.002, -0.001, -5.91], [-2.526, -0.012, -5.911], [-10.074, -0.0, -5.902], [-8.81, 2.182, -5.91], [-3.779, 2.176, -5.906], [-1.25, 2.18, -5.899], [-5.042, -0.002, -4.375], [-6.296, 2.176, -4.378], [-7.547, -0.008, -4.375], [-10.069, -0.002, -4.36], [-11.327, -2.177, -4.365], [-2.521, -0.003, -4.363], [-8.808, 2.179, -4.37], [-1.259, 2.186, -4.355], [-3.788, 2.181, -4.357], [-5.046, 2.907, -3.858], [-2.525, 2.907, -3.852], [-3.782, 0.721, -3.86], [0.002, 2.911, -3.853], [-1.258, 0.726, -3.855], [-8.806, 0.723, -3.857], [-10.065, -1.455, -3.852], [-6.296, 0.725, -3.862], [-7.551, -1.457, -3.855], [-5.036, 2.907, -2.313], [-2.518, 2.907, -2.313], [-3.777, 0.727, -2.313], [0.0, 2.907, -2.313], [-1.259, 0.727, -2.313], [-8.812, 0.727, -2.313], [-10.071, -1.454, -2.313], [-6.294, 0.727, -2.313], [-7.553, -1.454, -2.313], [-3.777, -0.727, -1.799], [-1.259, 3.634, -1.799], [-2.518, 1.454, -1.799], [-10.071, 1.454, -1.799], [0.0, 1.454, -1.799], [-7.553, 1.454, -1.799], [-8.812, -0.727, -1.799], [-5.036, 1.454, -1.799], [-6.294, -0.727, -1.799], [-3.777, -0.727, -0.257], [-1.259, 3.634, -0.257], [-2.518, 1.454, -0.257], [-10.071, 1.454, -0.257], [0.0, 1.454, -0.257], [-7.553, 1.454, -0.257], [-8.812, -0.727, -0.257], [-5.036, 1.454, -0.257], [-6.294, -0.727, -0.257], [-2.518, 0.0, 0.257], [0.0, 4.361, 0.257], [-1.259, 2.18, 0.257], [-8.812, 2.18, 0.257], [-10.071, 0.0, 0.257], [-6.294, 2.18, 0.257], [-7.553, 0.0, 0.257], [-3.777, 2.18, 0.257], [-5.036, 0.0, 0.257], [-2.518, 0.0, 1.799], [0.0, 4.361, 1.799], [-1.259, 2.18, 1.799], [-8.812, 2.18, 1.799], [-10.071, 0.0, 1.799], [-6.294, 2.18, 1.799], [-7.553, 0.0, 1.799], [-3.777, 2.18, 1.799], [-5.036, 0.0, 1.799], [-1.259, 0.727, 2.313], [-10.071, -1.454, 2.313], [0.0, 2.907, 2.313], [-7.553, -1.454, 2.313], [-8.812, 0.727, 2.313], [-5.036, 2.907, 2.313], [-6.294, 0.727, 2.313], [-2.518, 2.907, 2.313], [-3.777, 0.727, 2.313], [-1.261, 0.726, 3.853], [-10.071, -1.455, 3.856], [-0.001, 2.902, 3.857], [-7.554, -1.457, 3.854], [-8.812, 0.724, 3.857], [-5.034, 2.909, 3.854], [-6.294, 0.726, 3.854], [-2.517, 2.909, 3.855], [-3.773, 0.728, 3.853], [-5.035, 1.454, 4.36], [-2.515, 1.455, 4.367], [-6.296, -0.729, 4.363], [-7.553, 1.451, 4.368], [-0.002, 1.448, 4.37], [-8.812, -0.731, 4.372], [-3.775, -0.723, 4.366], [-10.072, 1.452, 4.369], [-1.257, 3.634, 4.366], [-5.032, 1.451, 5.901], [-2.511, 1.457, 5.91], [-6.299, -0.733, 5.905], [-3.774, -0.726, 5.906], [-7.55, 1.449, 5.91], [0.001, 1.451, 5.915], [-8.809, -0.729, 5.917], [-1.259, 3.626, 5.909], [-10.075, 1.448, 5.914], [-5.041, -0.003, 6.403], [-3.773, 2.182, 6.411], [-8.81, 2.173, 6.418], [-2.512, 0.0, 6.416], [-7.549, -0.002, 6.426], [-10.069, -0.005, 6.427], [-0.007, 4.356, 6.424], [-1.256, 2.177, 6.431], [-6.292, 2.176, 6.42], [-5.039, 0.006, 7.944], [-3.766, 2.183, 7.953], [-8.813, 2.173, 7.966], [-10.071, -0.009, 7.972], [-2.512, 0.002, 7.969], [-0.001, 4.348, 7.972], [-7.549, -0.002, 7.98], [-6.296, 2.185, 7.971], [-1.266, 2.175, 7.987], [-3.779, 0.728, 8.436], [-5.027, 2.914, 8.43], [-10.072, -1.477, 8.459], [-8.812, 0.721, 8.475], [-6.288, 0.734, 8.48], [-11.332, 0.714, 8.484], [-2.524, 2.917, 8.49], [-1.254, 0.72, 8.499], [-7.559, 2.905, 8.493], [-3.78, 0.75, 9.986], [-5.033, 2.934, 9.976], [-10.072, -1.479, 10.01], [-8.807, 0.707, 10.034], [-11.33, 0.7, 10.044], [-6.284, 0.743, 10.077], [-2.53, 2.912, 10.09], [-1.249, 0.703, 10.102], [-7.562, 2.899, 10.094], [-5.005, 1.505, 10.473], [-3.81, -0.685, 10.487], [-8.844, -0.738, 10.508], [-2.531, 1.441, 10.513], [-6.279, -0.728, 10.502], [-11.295, -0.746, 10.511], [-10.069, 1.393, 10.549], [-7.556, 1.442, 10.574], [-1.256, 3.604, 10.588], [-10.072, 1.198, 12.098], [-3.372, 0.9, 12.463], [-5.376, 3.062, 12.424], [-10.061, -1.069, 12.447], [-7.595, 0.956, 12.802], [-1.117, 3.212, 12.869], [-5.551, 0.872, 12.95], [-7.702, -1.224, 12.928], [-1.101, 0.986, 12.915], [-3.176, 3.061, 12.958], [-5.542, 3.115, 14.763], [-10.029, -1.183, 14.725], [-0.692, 0.993, 14.99], [-8.015, -1.214, 14.999], [-3.27, 0.938, 14.886], [-7.788, 0.969, 14.895], [-5.511, 0.97, 15.107], [-3.459, 3.115, 15.087], [-1.03, 3.157, 14.981], [-7.674, 0.989, 17.042], [-10.078, -1.185, 17.001], [-1.071, 0.981, 17.086], [-3.12, 3.155, 17.135], [-5.541, 0.963, 17.19], [-9.973, 0.993, 17.173], [-7.834, -1.199, 17.151], [-0.872, 3.167, 17.109], [-3.465, 0.973, 17.146], [-2.976, 3.133, 19.259], [-5.576, 0.963, 19.297], [-7.804, 0.976, 19.222], [-9.946, -1.194, 19.195], [-0.944, 3.155, 19.285], [-5.452, 3.159, 19.328], [-3.342, 0.966, 19.306], [-7.698, -1.202, 19.308], [-10.225, 0.998, 19.335], [-9.806, -1.179, 21.332], [-1.034, 3.134, 21.417], [-3.28, 3.14, 21.39], [-5.467, 0.971, 21.414], [-7.775, -1.192, 21.445], [-0.922, 0.96, 21.551], [-10.091, 0.992, 21.472], [-3.164, 0.964, 21.482], [-5.689, 3.14, 21.467]]}}, {"contact_face": "(310)", "contact_strains_percent": [4.1, 1.9], "area_angstrom2": 49.4, "formula": "C181N27Nb25", "electron_barrier_eV": 4.17, "hole_barrier_eV": 1.13, "interface_energy_J_per_m2": 4.17, "rough_electron_barriers_at_the_semiconductors_upper_and_lower_faces_from_the_field_in_its_middle_eV": [3.91, 4.44], "k_mesh": [6, 2, 1], "largest_force_eV_per_angstrom": 0.317, "relaxation_settled": true, "thickest_mixed_layer_angstrom": 0.1, "contact_atoms": 52, "contact_atoms_over_3.6_angstrom_from_the_semiconductors": 29, "structure_from_the_learned_potential": {"lattice_angstrom": [[0.0, 4.361, 0.0], [-11.33, -2.18, 0.0], [-0.119, -0.229, 33.422]], "species": ["Nb", "N", "N", "Nb", "Nb", "N", "N", "Nb", "N", "Nb", "Nb", "Nb", "Nb", "C", "N", "N", "N", "C", "C", "C", "C", "C", "C", "C", "C", "C", "C", "C", "C", "C", "C", "C", "C", "C", "C", "C", "C", "C", "C", "C", "C", "C", "C", "C", "C", "C", "C", "C", "C", "C", "C", "C", "C", "C", "C", "C", "C", "C", "C", "C", "C", "C", "C", "C", "C", "C", "C", "C", "C", "C", "C", "C", "C", "C", "C", "C", "C", "C", "C", "C", "C", "C", "C", "C", "C", "C", "C", "C", "C", "C", "C", "C", "C", "C", "C", "C", "C", "C", "C", "C", "C", "C", "C", "C", "C", "C", "C", "C", "C", "C", "C", "C", "C", "C", "C", "C", "C", "C", "C", "C", "C", "C", "C", "C", "C", "C", "C", "C", "C", "C", "C", "C", "C", "C", "C", "C", "C", "C", "C", "C", "C", "C", "C", "C", "C", "C", "C", "C", "C", "C", "C", "C", "C", "C", "C", "C", "C", "C", "C", "C", "C", "C", "C", "C", "C", "C", "C", "C", "C", "C", "C", "C", "C", "C", "C", "C", "C", "C", "C", "C", "C", "C", "C", "C", "C", "C", "C", "C", "C", "C", "C", "C", "C", "C", "C", "C", "C", "Nb", "Nb", "Nb", "Nb", "N", "N", "N", "N", "Nb", "N", "Nb", "N", "Nb", "Nb", "N", "N", "N", "Nb", "N", "Nb", "Nb", "N", "Nb", "N", "N", "N", "Nb", "N", "Nb", "Nb", "N", "Nb", "N", "N", "N", "Nb"], "cartesian_positions_angstrom": [[-8.278, 2.205, -15.146], [-8.272, 0.026, -14.882], [-11.372, 0.019, -14.375], [-0.106, 0.018, -14.288], [-3.359, 0.026, -13.83], [-3.196, 2.204, -13.907], [-6.43, 2.204, -13.949], [-6.334, 0.027, -13.638], [-9.606, 2.224, -13.288], [-9.656, 0.044, -13.004], [-1.438, 2.151, -12.749], [-4.816, 2.199, -12.498], [-7.796, 2.227, -12.33], [-0.682, -0.015, -12.089], [-4.9, 0.026, -12.058], [-2.114, 0.003, -11.972], [-7.712, 0.043, -11.976], [-10.063, 0.019, -10.618], [-0.084, -0.0, -10.597], [-5.001, 0.006, -10.555], [-2.474, 0.005, -10.509], [-1.257, 2.164, -10.5], [-6.291, 2.182, -10.528], [-3.753, 2.187, -10.525], [-7.564, 0.019, -10.504], [-8.823, 2.178, -10.464], [-10.101, -1.444, -10.128], [-0.002, 2.905, -10.068], [-3.752, 0.734, -10.036], [-2.504, 2.903, -10.014], [-6.278, 0.734, -10.028], [-5.023, 2.909, -10.028], [-8.826, 0.734, -9.997], [-1.267, 0.737, -9.96], [-7.558, -1.442, -9.984], [-10.101, -1.452, -8.504], [0.004, 2.915, -8.48], [-2.521, 2.911, -8.455], [-3.774, 0.729, -8.472], [-6.291, 0.725, -8.471], [-8.817, 0.72, -8.463], [-5.038, 2.911, -8.467], [-1.261, 0.734, -8.443], [-7.552, -1.444, -8.444], [-10.075, 1.458, -7.974], [-0.004, 1.462, -7.967], [-1.259, 3.635, -7.954], [-2.524, 1.457, -7.948], [-8.836, -0.731, -7.965], [-5.036, 1.456, -7.963], [-7.551, 1.454, -7.955], [-3.779, 3.638, -7.953], [-6.289, -0.722, -7.949], [-10.067, 1.458, -6.425], [-1.252, 3.638, -6.41], [-11.326, -0.722, -6.425], [-2.52, 1.456, -6.414], [-7.552, 1.452, -6.416], [-5.035, 1.455, -6.418], [-8.818, -0.73, -6.421], [-3.781, 3.636, -6.411], [-6.292, -0.724, -6.414], [0.01, 4.366, -5.911], [-8.809, 2.182, -5.91], [-1.258, 2.181, -5.909], [-10.073, 0.0, -5.909], [-6.295, 2.18, -5.908], [-3.778, 2.178, -5.901], [-2.519, 0.003, -5.905], [-5.038, 0.005, -5.903], [-7.553, -0.0, -5.906], [-11.332, -2.176, -4.368], [-8.808, 2.183, -4.367], [-3.781, 2.186, -4.36], [-1.261, 2.184, -4.366], [-10.068, 0.003, -4.368], [-6.297, 2.183, -4.367], [-5.042, 0.005, -4.367], [-2.52, -0.002, -4.362], [-7.559, -0.002, -4.362], [-5.039, 2.912, -3.85], [-2.52, 2.906, -3.846], [-3.782, 0.73, -3.85], [0.0, 2.908, -3.857], [-1.259, 0.731, -3.85], [-8.815, 0.73, -3.847], [-10.071, -1.45, -3.852], [-6.3, 0.73, -3.849], [-7.553, -1.452, -3.846], [-5.036, 2.907, -2.313], [-2.518, 2.907, -2.313], [-3.777, 0.727, -2.313], [0.0, 2.907, -2.313], [-1.259, 0.727, -2.313], [-8.812, 0.727, -2.313], [-10.071, -1.454, -2.313], [-6.294, 0.727, -2.313], [-7.553, -1.454, -2.313], [-3.777, -0.727, -1.799], [-1.259, 3.634, -1.799], [-2.518, 1.454, -1.799], [-10.071, 1.454, -1.799], [0.0, 1.454, -1.799], [-7.553, 1.454, -1.799], [-8.812, -0.727, -1.799], [-5.036, 1.454, -1.799], [-6.294, -0.727, -1.799], [-3.777, -0.727, -0.257], [-1.259, 3.634, -0.257], [-2.518, 1.454, -0.257], [-10.071, 1.454, -0.257], [0.0, 1.454, -0.257], [-7.553, 1.454, -0.257], [-8.812, -0.727, -0.257], [-5.036, 1.454, -0.257], [-6.294, -0.727, -0.257], [-2.518, 0.0, 0.257], [0.0, 4.361, 0.257], [-1.259, 2.18, 0.257], [-8.812, 2.18, 0.257], [-10.071, 0.0, 0.257], [-6.294, 2.18, 0.257], [-7.553, 0.0, 0.257], [-3.777, 2.18, 0.257], [-5.036, 0.0, 0.257], [-2.518, 0.0, 1.799], [0.0, 4.361, 1.799], [-1.259, 2.18, 1.799], [-8.812, 2.18, 1.799], [-10.071, 0.0, 1.799], [-6.294, 2.18, 1.799], [-7.553, 0.0, 1.799], [-3.777, 2.18, 1.799], [-5.036, 0.0, 1.799], [-1.259, 0.727, 2.313], [-10.071, -1.454, 2.313], [0.0, 2.907, 2.313], [-7.553, -1.454, 2.313], [-8.812, 0.727, 2.313], [-5.036, 2.907, 2.313], [-6.294, 0.727, 2.313], [-2.518, 2.907, 2.313], [-3.777, 0.727, 2.313], [-1.256, 0.734, 3.836], [-10.061, -1.448, 3.854], [0.002, 2.905, 3.839], [-7.554, -1.458, 3.853], [-8.804, 0.728, 3.852], [-5.048, 2.916, 3.855], [-6.29, 0.729, 3.859], [-2.525, 2.907, 3.834], [-3.788, 0.724, 3.842], [-1.259, 3.636, 4.349], [-2.528, 1.453, 4.352], [-11.324, -0.729, 4.35], [-10.064, 1.454, 4.356], [-7.544, 1.454, 4.377], [-5.042, 1.464, 4.37], [-3.784, 3.63, 4.356], [-6.308, -0.723, 4.368], [-8.798, -0.729, 4.37], [-1.258, 3.636, 5.894], [-2.517, 1.45, 5.894], [-11.321, -0.722, 5.89], [-10.066, 1.454, 5.909], [-3.777, -0.72, 5.904], [-5.038, 1.466, 5.92], [-6.306, -0.726, 5.928], [-8.804, -0.726, 5.934], [-7.557, 1.458, 5.936], [-2.511, -0.003, 6.393], [-1.256, 2.177, 6.391], [-5.037, 0.014, 6.386], [-11.322, 2.18, 6.39], [-10.071, 0.004, 6.418], [-7.558, 0.012, 6.434], [-3.771, 2.182, 6.418], [-6.297, 2.178, 6.451], [-8.815, 2.176, 6.455], [-2.516, 0.009, 7.939], [-1.255, 2.182, 7.941], [-5.032, 0.003, 7.949], [-11.322, -2.156, 7.952], [-10.075, 0.017, 7.987], [-7.558, 0.004, 7.995], [-3.758, 2.183, 8.029], [-6.292, 2.19, 8.085], [-8.828, 2.189, 8.082], [-1.251, 0.76, 8.382], [-5.012, 2.942, 8.448], [-2.484, 2.921, 8.451], [-3.759, 0.707, 8.446], [-0.022, 2.923, 8.451], [-7.558, -1.42, 8.489], [-6.29, 0.698, 8.527], [-10.097, -1.421, 8.503], [-8.829, 0.714, 8.525], [-1.403, 4.003, 10.128], [-4.732, -0.235, 10.284], [-7.692, -0.231, 10.356], [-10.565, -0.329, 10.427], [-4.6, 1.98, 10.728], [-7.819, 1.997, 10.94], [-11.02, 1.995, 11.191], [-2.886, -0.28, 11.568], [-3.034, 1.921, 12.006], [-6.164, -0.195, 11.924], [-6.158, 1.983, 12.006], [-9.266, -0.212, 12.218], [-9.316, 1.968, 12.406], [-1.116, 4.186, 13.018], [-1.051, 1.991, 12.965], [-4.241, 1.934, 13.465], [-7.515, 1.965, 13.76], [-7.453, -0.212, 13.744], [-10.599, 1.969, 14.195], [-10.548, -0.214, 14.187], [-2.407, 1.937, 14.771], [-2.418, -0.238, 14.753], [-5.722, 1.965, 14.949], [-5.737, -0.217, 15.043], [-8.828, -0.216, 15.437], [-0.556, 1.98, 15.94], [-0.562, 4.167, 15.932], [-3.877, 1.965, 16.311], [-3.47, -0.202, 16.546], [-7.204, -0.214, 16.618], [-6.887, 1.965, 16.718], [-10.104, -0.214, 17.145], [-10.243, 1.967, 17.275], [-1.966, -0.21, 17.74], [-5.107, -0.23, 17.961], [-5.008, 1.942, 18.079]]}, "structure_relaxed_in_r2scan": {"lattice_angstrom": [[0.0, 4.361, 0.0], [-11.33, -2.18, 0.0], [0.015, -0.254, 33.472]], "species": ["Nb", "N", "N", "Nb", "Nb", "N", "N", "Nb", "N", "Nb", "Nb", "Nb", "Nb", "C", "N", "N", "N", "C", "C", "C", "C", "C", "C", "C", "C", "C", "C", "C", "C", "C", "C", "C", "C", "C", "C", "C", "C", "C", "C", "C", "C", "C", "C", "C", "C", "C", "C", "C", "C", "C", "C", "C", "C", "C", "C", "C", "C", "C", "C", "C", "C", "C", "C", "C", "C", "C", "C", "C", "C", "C", "C", "C", "C", "C", "C", "C", "C", "C", "C", "C", "C", "C", "C", "C", "C", "C", "C", "C", "C", "C", "C", "C", "C", "C", "C", "C", "C", "C", "C", "C", "C", "C", "C", "C", "C", "C", "C", "C", "C", "C", "C", "C", "C", "C", "C", "C", "C", "C", "C", "C", "C", "C", "C", "C", "C", "C", "C", "C", "C", "C", "C", "C", "C", "C", "C", "C", "C", "C", "C", "C", "C", "C", "C", "C", "C", "C", "C", "C", "C", "C", "C", "C", "C", "C", "C", "C", "C", "C", "C", "C", "C", "C", "C", "C", "C", "C", "C", "C", "C", "C", "C", "C", "C", "C", "C", "C", "C", "C", "C", "C", "C", "C", "C", "C", "C", "C", "C", "C", "C", "C", "C", "C", "C", "C", "C", "C", "C", "Nb", "Nb", "Nb", "Nb", "N", "N", "N", "N", "Nb", "N", "Nb", "N", "Nb", "Nb", "N", "N", "N", "Nb", "N", "Nb", "Nb", "N", "Nb", "N", "N", "N", "Nb", "N", "Nb", "Nb", "N", "Nb", "N", "N", "N", "Nb"], "cartesian_positions_angstrom": [[-8.256, 2.238, -15.286], [-8.242, 0.049, -14.874], [-11.329, 0.025, -14.407], [-0.141, 0.024, -14.333], [-3.276, 0.015, -13.79], [-3.193, 2.202, -13.866], [-6.507, 2.158, -13.959], [-6.335, -0.02, -13.69], [-9.548, 2.224, -13.403], [-9.706, 0.05, -12.957], [-1.384, 2.149, -12.79], [-4.841, 2.229, -12.484], [-7.791, 2.273, -12.316], [-0.655, -0.003, -12.092], [-4.9, 0.032, -12.07], [-2.089, 0.048, -11.967], [-7.721, 0.074, -11.983], [-10.068, 0.015, -10.604], [-0.072, 0.001, -10.589], [-5.0, 0.008, -10.557], [-2.469, 0.017, -10.512], [-1.258, 2.174, -10.529], [-6.285, 2.177, -10.541], [-3.755, 2.19, -10.542], [-7.571, 0.016, -10.496], [-8.833, 2.164, -10.472], [-10.098, -1.45, -10.114], [-0.006, 2.904, -10.078], [-3.749, 0.743, -10.049], [-2.506, 2.908, -10.041], [-6.283, 0.733, -10.04], [-5.016, 2.913, -10.026], [-8.831, 0.728, -9.995], [-1.257, 0.75, -9.965], [-7.563, -1.449, -9.996], [-10.092, -1.453, -8.501], [-0.002, 2.913, -8.495], [-2.514, 2.914, -8.479], [-3.764, 0.727, -8.487], [-6.286, 0.718, -8.481], [-8.821, 0.719, -8.465], [-5.03, 2.91, -8.475], [-1.252, 0.731, -8.454], [-7.551, -1.454, -8.458], [-10.08, 1.454, -7.977], [0.001, 1.461, -7.967], [-1.259, 3.637, -7.963], [-2.512, 1.458, -7.961], [-8.825, -0.732, -7.969], [-5.028, 1.452, -7.972], [-7.551, 1.448, -7.966], [-3.77, 3.639, -7.967], [-6.288, -0.731, -7.959], [-10.074, 1.454, -6.428], [-1.256, 3.636, -6.422], [-11.329, -0.724, -6.423], [-2.516, 1.457, -6.419], [-7.552, 1.45, -6.422], [-5.029, 1.453, -6.425], [-8.818, -0.732, -6.423], [-3.774, 3.634, -6.426], [-6.293, -0.728, -6.42], [0.003, 4.363, -5.909], [-8.816, 2.178, -5.911], [-1.256, 2.185, -5.909], [-10.073, -0.0, -5.911], [-6.289, 2.177, -5.913], [-3.774, 2.183, -5.91], [-2.518, 0.001, -5.91], [-5.032, 0.0, -5.912], [-7.554, -0.005, -5.911], [-11.332, -2.18, -4.366], [-8.812, 2.18, -4.367], [-3.778, 2.18, -4.369], [-1.258, 2.182, -4.368], [-10.071, 0.0, -4.368], [-6.289, 2.176, -4.37], [-5.033, 0.002, -4.37], [-2.516, 0.0, -4.369], [-7.554, -0.003, -4.369], [-5.034, 2.91, -3.853], [-2.519, 2.908, -3.854], [-3.774, 0.727, -3.854], [0.0, 2.908, -3.851], [-1.261, 0.728, -3.853], [-8.81, 0.726, -3.854], [-10.072, -1.455, -3.855], [-6.295, 0.723, -3.854], [-7.55, -1.457, -3.856], [-5.036, 2.907, -2.313], [-2.518, 2.907, -2.313], [-3.777, 0.727, -2.313], [0.0, 2.907, -2.313], [-1.259, 0.727, -2.313], [-8.812, 0.727, -2.313], [-10.071, -1.454, -2.313], [-6.294, 0.727, -2.313], [-7.553, -1.454, -2.313], [-3.777, -0.727, -1.799], [-1.259, 3.634, -1.799], [-2.518, 1.454, -1.799], [-10.071, 1.454, -1.799], [0.0, 1.454, -1.799], [-7.553, 1.454, -1.799], [-8.812, -0.727, -1.799], [-5.036, 1.454, -1.799], [-6.294, -0.727, -1.799], [-3.777, -0.727, -0.257], [-1.259, 3.634, -0.257], [-2.518, 1.454, -0.257], [-10.071, 1.454, -0.257], [0.0, 1.454, -0.257], [-7.553, 1.454, -0.257], [-8.812, -0.727, -0.257], [-5.036, 1.454, -0.257], [-6.294, -0.727, -0.257], [-2.518, 0.0, 0.257], [0.0, 4.361, 0.257], [-1.259, 2.18, 0.257], [-8.812, 2.18, 0.257], [-10.071, 0.0, 0.257], [-6.294, 2.18, 0.257], [-7.553, 0.0, 0.257], [-3.777, 2.18, 0.257], [-5.036, 0.0, 0.257], [-2.518, 0.0, 1.799], [0.0, 4.361, 1.799], [-1.259, 2.18, 1.799], [-8.812, 2.18, 1.799], [-10.071, 0.0, 1.799], [-6.294, 2.18, 1.799], [-7.553, 0.0, 1.799], [-3.777, 2.18, 1.799], [-5.036, 0.0, 1.799], [-1.259, 0.727, 2.313], [-10.071, -1.454, 2.313], [0.0, 2.907, 2.313], [-7.553, -1.454, 2.313], [-8.812, 0.727, 2.313], [-5.036, 2.907, 2.313], [-6.294, 0.727, 2.313], [-2.518, 2.907, 2.313], [-3.777, 0.727, 2.313], [-1.262, 0.729, 3.849], [-10.068, -1.452, 3.853], [-0.0, 2.908, 3.851], [-7.557, -1.454, 3.861], [-8.811, 0.728, 3.861], [-5.04, 2.908, 3.853], [-6.294, 0.727, 3.863], [-2.518, 2.906, 3.849], [-3.78, 0.728, 3.853], [-1.259, 3.638, 4.353], [-2.525, 1.454, 4.357], [-11.329, -0.728, 4.358], [-10.069, 1.457, 4.367], [-7.554, 1.454, 4.379], [-5.038, 1.46, 4.37], [-3.782, 3.632, 4.359], [-6.3, -0.73, 4.372], [-8.813, -0.728, 4.375], [-1.256, 3.632, 5.886], [-2.52, 1.458, 5.898], [-11.328, -0.725, 5.902], [-10.068, 1.454, 5.919], [-3.779, -0.726, 5.905], [-5.043, 1.455, 5.927], [-6.306, -0.733, 5.932], [-8.821, -0.732, 5.934], [-7.565, 1.46, 5.944], [-2.513, -0.004, 6.374], [-1.26, 2.185, 6.388], [-5.044, 0.002, 6.397], [-11.33, 2.175, 6.402], [-10.076, 0.01, 6.423], [-7.565, 0.008, 6.428], [-3.778, 2.183, 6.424], [-6.302, 2.172, 6.453], [-8.825, 2.175, 6.47], [-2.523, 0.001, 7.933], [-1.264, 2.197, 7.94], [-5.041, -0.003, 7.948], [-11.321, -2.163, 7.978], [-10.082, 0.006, 7.983], [-7.565, -0.007, 7.996], [-3.766, 2.185, 8.036], [-6.297, 2.181, 8.092], [-8.827, 2.182, 8.1], [-1.276, 0.773, 8.356], [-5.026, 2.928, 8.452], [-2.492, 2.918, 8.451], [-3.757, 0.715, 8.428], [-0.026, 2.897, 8.46], [-7.562, -1.432, 8.509], [-6.289, 0.692, 8.51], [-10.094, -1.414, 8.517], [-8.841, 0.702, 8.542], [-1.193, 4.01, 10.101], [-4.61, -0.243, 10.262], [-7.701, -0.261, 10.413], [-10.407, -0.317, 10.551], [-4.45, 1.935, 10.711], [-7.617, 1.902, 11.008], [-10.858, 1.927, 11.221], [-2.682, -0.266, 11.501], [-2.86, 1.962, 12.011], [-6.0, -0.254, 11.937], [-5.921, 1.94, 12.052], [-9.032, -0.246, 12.318], [-9.145, 1.97, 12.364], [-0.955, 4.145, 13.053], [-0.806, 1.96, 12.927], [-4.148, 1.954, 13.444], [-7.32, 1.947, 13.785], [-7.236, -0.23, 13.784], [-10.384, 1.948, 14.198], [-10.329, -0.247, 14.205], [-2.343, 1.944, 14.697], [-2.275, -0.235, 14.776], [-5.481, 1.95, 14.993], [-5.52, -0.229, 15.095], [-8.678, -0.226, 15.439], [-0.39, 1.951, 15.857], [-0.36, 4.141, 15.881], [-3.718, 1.944, 16.385], [-3.314, -0.234, 16.574], [-7.035, -0.222, 16.647], [-6.73, 1.953, 16.735], [-9.936, -0.241, 17.181], [-10.117, 1.946, 17.306], [-1.836, -0.236, 17.759], [-4.955, -0.233, 17.984], [-4.915, 1.949, 18.167]]}}, {"contact_face": "(110)", "contact_strains_percent": [3.5, 1.9], "area_angstrom2": 43.9, "formula": "C144N29Nb24", "electron_barrier_eV": 4.15, "hole_barrier_eV": 1.14, "interface_energy_J_per_m2": 4.5, "k_mesh": [6, 4, 1], "largest_force_eV_per_angstrom": 0.25, "relaxation_settled": true, "thickest_mixed_layer_angstrom": 0.0, "contact_atoms": 53, "contact_atoms_over_3.6_angstrom_from_the_semiconductors": 34, "structure_from_the_learned_potential": {"lattice_angstrom": [[0.0, 4.361, 0.0], [-10.071, 0.0, 0.0], [0.916, 0.315, 33.353]], "species": ["Nb", "Nb", "N", "N", "Nb", "N", "Nb", "N", "N", "Nb", "N", "N", "N", "Nb", "Nb", "Nb", "N", "C", "C", "C", "C", "C", "C", "C", "C", "C", "C", "C", "C", "C", "C", "C", "C", "C", "C", "C", "C", "C", "C", "C", "C", "C", "C", "C", "C", "C", "C", "C", "C", "C", "C", "C", "C", "C", "C", "C", "C", "C", "C", "C", "C", "C", "C", "C", "C", "C", "C", "C", "C", "C", "C", "C", "C", "C", "C", "C", "C", "C", "C", "C", "C", "C", "C", "C", "C", "C", "C", "C", "C", "C", "C", "C", "C", "C", "C", "C", "C", "C", "C", "C", "C", "C", "C", "C", "C", "C", "C", "C", "C", "C", "C", "C", "C", "C", "C", "C", "C", "C", "C", "C", "C", "C", "C", "C", "C", "C", "C", "C", "C", "C", "C", "C", "C", "C", "C", "C", "C", "C", "C", "C", "C", "C", "C", "C", "C", "C", "C", "C", "C", "C", "C", "C", "C", "C", "C", "C", "C", "C", "C", "C", "C", "Nb", "Nb", "Nb", "Nb", "N", "N", "N", "N", "N", "N", "Nb", "Nb", "N", "N", "Nb", "Nb", "N", "N", "Nb", "Nb", "N", "N", "Nb", "Nb", "N", "N", "N", "N", "Nb", "Nb", "N", "N", "Nb", "Nb", "N", "N"], "cartesian_positions_angstrom": [[-9.175, 1.558, -13.656], [-4.359, 3.764, -13.518], [-4.427, 1.589, -13.503], [-9.502, 3.734, -13.392], [-6.294, 1.609, -12.47], [-6.22, 3.785, -12.395], [-1.503, 3.724, -12.138], [-1.494, 1.567, -11.816], [-8.408, 1.492, -11.655], [-8.198, 3.694, -11.527], [-3.361, 3.766, -11.274], [-5.058, 1.629, -10.89], [-0.074, 3.71, -10.784], [-3.11, 1.71, -10.455], [-5.339, 3.924, -10.398], [-10.032, 1.616, -10.27], [-7.365, 3.265, -9.866], [-2.545, 2.876, -8.512], [-1.274, 0.742, -8.511], [-8.838, 0.745, -8.489], [-3.779, 0.733, -8.474], [-7.526, 2.967, -8.482], [-6.248, 0.699, -8.462], [-10.07, 2.879, -8.439], [-5.056, 2.929, -8.414], [-1.275, 3.629, -8.083], [-7.537, 1.454, -8.076], [-8.823, 3.648, -8.015], [-3.776, 3.635, -7.991], [-5.03, 1.468, -7.987], [-2.521, 1.453, -7.983], [-0.007, 1.456, -7.944], [-6.284, 3.652, -7.898], [-1.269, 3.643, -6.45], [-7.551, 1.472, -6.447], [-8.81, 3.647, -6.435], [-3.771, 3.638, -6.418], [-2.519, 1.458, -6.41], [-5.034, 1.459, -6.414], [-0.008, 1.446, -6.396], [-6.297, 3.644, -6.383], [-8.813, 2.192, -5.92], [-2.52, 4.367, -5.914], [-10.075, 4.353, -5.922], [-1.264, 2.193, -5.916], [-7.559, 4.382, -5.914], [-3.779, 2.182, -5.906], [-6.292, 2.183, -5.908], [-5.029, 0.008, -5.895], [-8.812, 2.185, -4.369], [-2.519, 4.358, -4.368], [-0.005, 4.353, -4.376], [-1.264, 2.185, -4.37], [-3.775, 2.183, -4.362], [-5.031, 0.007, -4.363], [-7.558, 0.014, -4.371], [-6.295, 2.184, -4.369], [-3.775, 0.728, -3.852], [-5.035, 2.914, -3.854], [-1.261, 0.726, -3.86], [-2.518, 2.911, -3.85], [-8.82, 0.729, -3.858], [-0.004, 2.907, -3.854], [-6.293, 0.733, -3.854], [-7.553, 2.915, -3.858], [-3.777, 0.727, -2.313], [-5.036, 2.907, -2.313], [-1.259, 0.727, -2.313], [-2.518, 2.907, -2.313], [-8.812, 0.727, -2.313], [0.0, 2.907, -2.313], [-6.294, 0.727, -2.313], [-7.553, 2.907, -2.313], [-2.518, 1.454, -1.799], [-3.777, 3.634, -1.799], [0.0, 1.454, -1.799], [-1.259, 3.634, -1.799], [-7.553, 1.454, -1.799], [-8.812, 3.634, -1.799], [-5.036, 1.454, -1.799], [-6.294, 3.634, -1.799], [-2.518, 1.454, -0.257], [-3.777, 3.634, -0.257], [0.0, 1.454, -0.257], [-1.259, 3.634, -0.257], [-7.553, 1.454, -0.257], [-8.812, 3.634, -0.257], [-5.036, 1.454, -0.257], [-6.294, 3.634, -0.257], [-1.259, 2.18, 0.257], [-2.518, 4.361, 0.257], [-8.812, 2.18, 0.257], [0.0, 4.361, 0.257], [-6.294, 2.18, 0.257], [-7.553, 4.361, 0.257], [-3.777, 2.18, 0.257], [-5.036, 4.361, 0.257], [-1.259, 2.18, 1.799], [-2.518, 4.361, 1.799], [-8.812, 2.18, 1.799], [0.0, 4.361, 1.799], [-6.294, 2.18, 1.799], [-7.553, 4.361, 1.799], [-3.777, 2.18, 1.799], [-5.036, 4.361, 1.799], [0.0, 2.907, 2.313], [-1.259, 0.727, 2.313], [-7.553, 2.907, 2.313], [-8.812, 0.727, 2.313], [-5.036, 2.907, 2.313], [-6.294, 0.727, 2.313], [-2.518, 2.907, 2.313], [-3.777, 0.727, 2.313], [-0.002, 2.909, 3.855], [-1.265, 0.73, 3.857], [-7.55, 2.903, 3.858], [-8.814, 0.727, 3.857], [-5.037, 2.907, 3.851], [-6.29, 0.726, 3.856], [-2.514, 2.908, 3.85], [-3.774, 0.732, 3.854], [-1.258, 3.634, 4.368], [-0.005, 1.455, 4.366], [-6.295, 3.634, 4.37], [-7.551, 1.446, 4.37], [-2.52, 1.461, 4.368], [-5.032, 1.457, 4.366], [-8.809, 3.636, 4.368], [-3.776, 3.634, 4.353], [-1.25, 3.624, 5.908], [-3.772, 3.63, 5.893], [-6.3, 3.64, 5.913], [-2.517, 1.454, 5.908], [-8.809, 3.64, 5.913], [-5.03, 1.457, 5.91], [-0.011, 1.463, 5.912], [-7.551, 1.448, 5.92], [-2.506, 4.355, 6.39], [-5.035, 4.358, 6.4], [-8.814, 2.191, 6.401], [-6.292, 2.184, 6.407], [-10.071, 0.006, 6.41], [-3.768, 2.186, 6.427], [-1.273, 2.174, 6.438], [-7.552, 4.356, 6.45], [-2.509, 4.366, 7.929], [-5.04, 0.004, 7.96], [-8.81, 2.187, 7.958], [-10.072, 4.363, 7.974], [-6.297, 2.189, 7.979], [-3.771, 2.175, 8.022], [-1.27, 2.175, 8.048], [-7.545, 0.005, 8.072], [-3.76, 0.713, 8.396], [-8.819, 0.751, 8.419], [-5.038, 2.908, 8.462], [-0.017, 2.915, 8.475], [-1.265, 0.697, 8.494], [-6.274, 0.757, 8.492], [-2.522, 2.954, 8.503], [-7.548, 2.882, 8.515], [-9.005, 1.901, 10.26], [-3.969, 4.041, 10.272], [-6.025, 1.862, 10.459], [-0.993, 4.089, 10.582], [-9.054, 4.129, 10.739], [-4.048, 1.803, 10.767], [-5.756, 4.098, 11.272], [-0.725, 1.842, 11.298], [-7.652, 1.931, 11.934], [-2.667, 4.013, 11.999], [-7.648, 4.128, 12.094], [-2.656, 1.836, 12.128], [-9.515, 4.077, 13.315], [-4.465, 1.892, 13.34], [-4.666, 4.044, 13.383], [-9.791, 1.87, 13.41], [-1.549, 1.867, 14.145], [-6.573, 4.062, 14.105], [-8.353, 4.067, 15.02], [-3.393, 1.886, 15.096], [-3.525, 4.061, 15.162], [-8.619, 1.883, 15.135], [-0.571, 1.88, 16.175], [-5.583, 4.065, 16.104], [-0.413, 4.062, 16.188], [-5.467, 1.885, 16.06], [-2.526, 1.883, 17.123], [-7.586, 4.061, 17.03], [-2.439, 4.063, 17.074], [-7.464, 1.882, 16.958], [-9.495, 1.876, 17.995], [-4.494, 4.07, 18.011], [-4.553, 1.888, 18.063], [-9.745, 4.05, 18.226], [-1.431, 4.06, 19.133], [-6.471, 1.876, 18.943]]}, "structure_relaxed_in_r2scan": {"lattice_angstrom": [[0.0, 4.361, 0.0], [-10.071, 0.0, 0.0], [0.813, 0.27, 33.349]], "species": ["Nb", "Nb", "N", "N", "Nb", "N", "Nb", "N", "N", "Nb", "N", "N", "N", "Nb", "Nb", "Nb", "N", "C", "C", "C", "C", "C", "C", "C", "C", "C", "C", "C", "C", "C", "C", "C", "C", "C", "C", "C", "C", "C", "C", "C", "C", "C", "C", "C", "C", "C", "C", "C", "C", "C", "C", "C", "C", "C", "C", "C", "C", "C", "C", "C", "C", "C", "C", "C", "C", "C", "C", "C", "C", "C", "C", "C", "C", "C", "C", "C", "C", "C", "C", "C", "C", "C", "C", "C", "C", "C", "C", "C", "C", "C", "C", "C", "C", "C", "C", "C", "C", "C", "C", "C", "C", "C", "C", "C", "C", "C", "C", "C", "C", "C", "C", "C", "C", "C", "C", "C", "C", "C", "C", "C", "C", "C", "C", "C", "C", "C", "C", "C", "C", "C", "C", "C", "C", "C", "C", "C", "C", "C", "C", "C", "C", "C", "C", "C", "C", "C", "C", "C", "C", "C", "C", "C", "C", "C", "C", "C", "C", "C", "C", "C", "C", "Nb", "Nb", "Nb", "Nb", "N", "N", "N", "N", "N", "N", "Nb", "Nb", "N", "N", "Nb", "Nb", "N", "N", "Nb", "Nb", "N", "N", "Nb", "Nb", "N", "N", "N", "N", "Nb", "Nb", "N", "N", "Nb", "Nb", "N", "N"], "cartesian_positions_angstrom": [[-9.313, 1.563, -13.582], [-4.336, 3.769, -13.522], [-4.433, 1.621, -13.468], [-9.484, 3.784, -13.404], [-6.378, 1.607, -12.484], [-6.268, 3.797, -12.404], [-1.477, 3.774, -12.203], [-1.405, 1.572, -11.924], [-8.425, 1.547, -11.62], [-8.207, 3.739, -11.475], [-3.375, 3.794, -11.325], [-5.123, 1.645, -10.894], [-0.094, 3.728, -10.78], [-3.152, 1.69, -10.58], [-5.324, 3.926, -10.402], [-10.027, 1.622, -10.265], [-7.363, 3.275, -9.868], [-2.552, 2.855, -8.532], [-1.275, 0.735, -8.489], [-8.827, 0.747, -8.478], [-3.771, 0.738, -8.5], [-7.516, 2.963, -8.476], [-6.24, 0.689, -8.462], [-10.062, 2.878, -8.431], [-5.06, 2.926, -8.425], [-1.271, 3.617, -8.098], [-7.531, 1.449, -8.079], [-8.819, 3.651, -8.011], [-3.778, 3.63, -8.012], [-5.031, 1.46, -8.001], [-2.516, 1.446, -7.976], [-0.003, 1.446, -7.954], [-6.279, 3.648, -7.882], [-1.272, 3.627, -6.445], [-7.546, 1.454, -6.444], [-8.819, 3.638, -6.429], [-3.774, 3.635, -6.428], [-2.52, 1.445, -6.421], [-5.03, 1.459, -6.418], [-0.01, 1.443, -6.394], [-6.294, 3.634, -6.379], [-8.813, 2.178, -5.932], [-2.521, 4.357, -5.922], [-10.081, 4.351, -5.925], [-1.266, 2.177, -5.92], [-7.557, 4.364, -5.913], [-3.772, 2.181, -5.915], [-6.292, 2.178, -5.908], [-5.032, 0.005, -5.903], [-8.814, 2.179, -4.373], [-2.52, 4.359, -4.37], [-0.008, 4.359, -4.368], [-1.263, 2.184, -4.365], [-3.776, 2.185, -4.367], [-5.033, 0.003, -4.364], [-7.561, 0.004, -4.364], [-6.298, 2.179, -4.364], [-3.778, 0.731, -3.854], [-5.036, 2.908, -3.855], [-1.264, 0.727, -3.858], [-2.519, 2.91, -3.854], [-8.818, 0.727, -3.858], [-0.002, 2.908, -3.86], [-6.297, 0.729, -3.854], [-7.559, 2.906, -3.857], [-3.777, 0.727, -2.313], [-5.036, 2.907, -2.313], [-1.259, 0.727, -2.313], [-2.518, 2.907, -2.313], [-8.812, 0.727, -2.313], [0.0, 2.907, -2.313], [-6.294, 0.727, -2.313], [-7.553, 2.907, -2.313], [-2.518, 1.454, -1.799], [-3.777, 3.634, -1.799], [0.0, 1.454, -1.799], [-1.259, 3.634, -1.799], [-7.553, 1.454, -1.799], [-8.812, 3.634, -1.799], [-5.036, 1.454, -1.799], [-6.294, 3.634, -1.799], [-2.518, 1.454, -0.257], [-3.777, 3.634, -0.257], [0.0, 1.454, -0.257], [-1.259, 3.634, -0.257], [-7.553, 1.454, -0.257], [-8.812, 3.634, -0.257], [-5.036, 1.454, -0.257], [-6.294, 3.634, -0.257], [-1.259, 2.18, 0.257], [-2.518, 4.361, 0.257], [-8.812, 2.18, 0.257], [0.0, 4.361, 0.257], [-6.294, 2.18, 0.257], [-7.553, 4.361, 0.257], [-3.777, 2.18, 0.257], [-5.036, 4.361, 0.257], [-1.259, 2.18, 1.799], [-2.518, 4.361, 1.799], [-8.812, 2.18, 1.799], [0.0, 4.361, 1.799], [-6.294, 2.18, 1.799], [-7.553, 4.361, 1.799], [-3.777, 2.18, 1.799], [-5.036, 4.361, 1.799], [0.0, 2.907, 2.313], [-1.259, 0.727, 2.313], [-7.553, 2.907, 2.313], [-8.812, 0.727, 2.313], [-5.036, 2.907, 2.313], [-6.294, 0.727, 2.313], [-2.518, 2.907, 2.313], [-3.777, 0.727, 2.313], [0.001, 2.91, 3.855], [-1.256, 0.727, 3.856], [-7.551, 2.909, 3.856], [-8.808, 0.728, 3.858], [-5.032, 2.909, 3.855], [-6.291, 0.728, 3.857], [-2.514, 2.906, 3.853], [-3.771, 0.729, 3.857], [-1.256, 3.632, 4.368], [0.002, 1.457, 4.367], [-6.293, 3.636, 4.366], [-7.55, 1.454, 4.371], [-2.513, 1.458, 4.37], [-5.029, 1.456, 4.366], [-8.807, 3.636, 4.366], [-3.773, 3.633, 4.365], [-1.262, 3.633, 5.912], [-3.772, 3.633, 5.911], [-6.291, 3.635, 5.914], [-2.513, 1.456, 5.918], [-8.807, 3.644, 5.918], [-5.028, 1.456, 5.916], [-0.0, 1.452, 5.918], [-7.548, 1.45, 5.925], [-2.514, 4.363, 6.408], [-5.036, 4.361, 6.408], [-8.811, 2.194, 6.402], [-6.288, 2.185, 6.411], [-10.071, -0.004, 6.418], [-3.767, 2.185, 6.433], [-1.261, 2.177, 6.438], [-7.543, 4.353, 6.445], [-2.504, 4.362, 7.945], [-5.04, 0.013, 7.968], [-8.798, 2.187, 7.959], [-10.065, 4.369, 7.981], [-6.296, 2.181, 7.964], [-3.766, 2.183, 8.044], [-1.264, 2.176, 8.042], [-7.541, 0.002, 8.076], [-3.758, 0.71, 8.414], [-8.808, 0.748, 8.418], [-5.044, 2.911, 8.465], [-0.016, 2.92, 8.461], [-1.262, 0.7, 8.504], [-6.28, 0.762, 8.504], [-2.501, 2.953, 8.518], [-7.534, 2.874, 8.52], [-9.135, 1.872, 10.252], [-4.108, 4.024, 10.281], [-6.134, 1.86, 10.533], [-1.091, 4.048, 10.618], [-9.176, 4.078, 10.736], [-4.136, 1.801, 10.739], [-5.866, 4.09, 11.27], [-0.834, 1.815, 11.269], [-7.83, 1.92, 11.939], [-2.799, 3.986, 11.976], [-7.778, 4.068, 12.118], [-2.771, 1.834, 12.127], [-9.732, 4.033, 13.275], [-4.684, 1.871, 13.281], [-4.825, 4.034, 13.353], [-9.882, 1.866, 13.362], [-1.702, 1.854, 14.141], [-6.744, 4.04, 14.128], [-8.554, 4.036, 14.999], [-3.519, 1.865, 15.008], [-3.687, 4.04, 15.18], [-8.728, 1.863, 15.155], [-0.716, 1.858, 16.093], [-5.735, 4.043, 16.077], [-0.553, 4.033, 16.171], [-5.604, 1.862, 16.095], [-2.722, 1.858, 17.042], [-7.749, 4.04, 17.018], [-2.58, 4.04, 17.092], [-7.604, 1.857, 17.018], [-9.668, 1.854, 17.977], [-4.634, 4.048, 17.978], [-4.765, 1.866, 18.109], [-9.864, 4.028, 18.2], [-1.575, 4.032, 19.081], [-6.647, 1.868, 18.951]]}}], "notes_on_the_results": {"notes": ["the search could add or remove atoms at the chemical potentials given, as if from a reservoir, and the interface energy includes what that gained; had the two crystals been their only source, with pure elements left over, the same cells would give 4.64 J/m², or less if those elements reacted in turn"]}, "run_times": ["structure search with the learned potential PET-MAD, 3 runs (197 to 245 atoms): 886 to 1,400 s each on 16 vCPUs (AMD EPYC, Intel Xeon).", "r²SCAN relaxation in our DFT code, 3 runs (197 to 245 atoms): 439 to 856 s each on 16 vCPUs (AMD EPYC, Intel Xeon).", "r²SCAN single point in our DFT code (245 atoms): 360 s on 16 vCPUs (AMD EPYC).", "r²SCAN single point in our DFT code, 2 runs (197 to 233 atoms): 104 to 203 s each on 16 vCPUs (Intel Xeon)."]}